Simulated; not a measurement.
{"formula": "Th6Cd7", "space_group": "Pbam", "property": "relaxed structure and formation energy", "method": {"name": "r²SCAN", "program": "our DFT code", "known_error": "On alloys and other crystals with few anions or none in our tests, it missed measured formation enthalpies by 0.05 eV per atom and volumes by 1.5% on average. Its competing phases and elements may have used any of our builds. Put on one zero, their energies agreed within 0.13 meV per atom in nine of ten, but about one magnetic run in fifty ended in another state."}, "notes": ["A learned potential took the relaxation's first steps, and DFT finished it. No distortion of lower symmetry was looked for, except any that an order of spins or orbitals brings, so the crystal may be unstable against one.", "The values with spin–orbit coupling rest on a further run, with no atom moved. All the others leave it out. In our tests on ThN and ThTe, the coupling raised the formation energy by 0.01 eV per atom in our DFT code, but by 0.06 and 0.03 in VASP.", "The hull is built from a list of measured and predicted phases of these elements, in the same method. Most of those were relaxed by a learned potential and then loosely by DFT, which in a few left the potential's cell as it was.", "In our tests the cohesive energies of Th to Cm missed by up to 1 eV per atom.", "The states at the Fermi level are averaged over about 0.1 eV.", "A label such as Th1 counts that element's sites, in the structure's order.", "The formation energy is relative to fcc Th and hcp Cd.", "Our list of phases has no other structure of this formula, so none was compared.", "Thorium has no stable isotope, so this crystal is radioactive."], "structure": {"cell": {"a": 9.882, "b": 11.62, "c": 6.017}, "sites": [["Th", "4g", 0.0522, 0.373, 0], ["Th", "4g", 0.168, 0.0869, 0], ["Th", "4h", 0.1556, 0.5433, 0.5], ["Cd", "2b", 0, 0, 0.5], ["Cd", "4h", 0.0985, 0.2463, 0.5], ["Cd", "8i", 0.1526, 0.8198, 0.2452]], "relaxed_in": "r²SCAN", "before_relaxation": {"source": "a measured one from the Crystallography Open Database", "space_group": "Pbam", "cell": {"a": 9.929, "b": 11.703, "c": 6.041}, "sites": [["Th", "4g", 0.0477, 0.3703, 0], ["Th", "4g", 0.1622, 0.0835, 0], ["Th", "4h", 0.1587, 0.5453, 0.5], ["Cd", "2b", 0, 0, 0.5], ["Cd", "4h", 0.0942, 0.251, 0.5], ["Cd", "8i", 0.1584, 0.817, 0.2434]]}}, "values": {"formation_energy_eV_per_atom": -0.169, "energy_above_hull_meV_per_atom": 3, "cohesive_energy_eV_per_atom": 3.49, "band_gap_eV": 0.0, "states_at_fermi_level_per_eV_per_atom": 0.71, "unenhanced_sommerfeld_coefficient_mJ_per_K2_per_mol_of_atoms": 1.67, "density_g_per_cm3": 10.48, "volume_Å3_per_atom": 26.57, "magnetic_order": "none", "formation_energy_with_spin_orbit_eV_per_atom": -0.169, "band_gap_with_spin_orbit_eV": 0.0, "states_at_fermi_level_with_spin_orbit_per_eV_per_atom": 0.72, "dimensions_of_bonding": 3, "is_polar": false, "nearest_neighbours_Å": {"Cd–Cd": 2.95, "Th–Th": 3.13, "Th–Cd": 3.33}, "neighbours": {"Th1": "8 Th (1 at 3.13 and 7 at 3.52 to 3.82 Å) and 6 Cd (2 at 3.33, 2 at 3.36 and 2 at 3.38 Å)", "Th2": "10 Cd at 3.44 to 3.66 Å and 6 Th at 3.51 to 3.89 Å", "Th3": "7 Th at 3.24 to 3.77 Å and 8 Cd at 3.39 to 3.56 Å", "Cd1": "6 Cd (4 at 3.00 and 2 at 3.02 Å) and 6 Th (2 at 3.44 and 4 at 3.58 Å) [icosahedron]", "Cd2": "5 Cd at 3.02 Å and 7 Th at 3.38 to 3.60 Å [icosahedron]", "Cd3": "5 Cd at 2.95 to 3.07 Å and 7 Th at 3.33 to 3.66 Å [icosahedron]"}, "lowest_mixture_of_other_formulas": [{"formula": "ThCd2", "space_group": "P6/mmm", "share_of_atoms": 0.808, "formation_energy_eV_per_atom": -0.214, "structure_is_from": "the Materials Project"}, {"formula": "Th", "share_of_atoms": 0.192}], "energy_above_that_mixture_meV_per_atom": 3}, "measured": ["Measured at an unlisted temperature: a = 9.929 Å, b = 11.703 Å and c = 6.041 Å (Fornasini et al., Journal of Solid State Chemistry 51, 135, 1984; COD 1524376). The relaxed volume is 1.6% smaller. In the measured cell, the relaxed fractional coordinates put every atom within 0.07 Å of its measured place.", "Measured: volume 27.00 Å³/atom (diffraction)."], "notes_on_the_results": {"notes": ["The relaxed crystal is itself among the listed phases, one from the Materials Project, and the Materials Project or the COD lists a sample in its space group.", "No lower state came from starting with parallel or opposed spins."]}, "run_times": {"relaxation_and_ground_state": ["The learned potential PET-MAD, first guess at the structure, which DFT may not use (26 atoms): 12 s on 4 vCPUs (AMD EPYC).", "Our DFT code, r²SCAN single point (26 atoms, 16 k-points, spin-polarised): 64 s on 4 vCPUs (AMD EPYC).", "Our DFT code, r²SCAN single point, 11 runs: from 12 s (26 atoms, 72 k-points, light settings) to 2.1 min (52 atoms, 36 k-points, spin-polarised, light settings) on 16 vCPUs, summing to 9.2 min.", "Our DFT code, r²SCAN relaxation (26 atoms, 60 k-points, 6 steps): 41 s on 16 vCPUs (AMD EPYC).", "Our DFT code, r²SCAN single point with band energies (26 atoms, 72 k-points, bands at 87 k-points): 43 s on 16 vCPUs (AMD EPYC).", "Our DFT code, r²SCAN single point with density of states (26 atoms, 45 k-points, 360-point k-mesh for the density of states): 47 s on 16 vCPUs (AMD EPYC).", "Our DFT code, r²SCAN+SOC single point with density of states (26 atoms, 45 k-points, 360-point k-mesh for the density of states): 4.9 min on 16 vCPUs (AMD EPYC).", "Together these used 4.4 vCPU-hours."]}}